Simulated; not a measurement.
{"formula": "Mg2CuAuAs2", "space_group": "Pm", "property": "relaxed structure and formation energy", "method": {"name": "r²SCAN", "program": "dft", "known_error": "On compounds other than oxides and halides in our tests, it missed measured formation enthalpies by 0.06 eV per atom and volumes by 1.6% on average. Its competing phases and elements may have used any of our builds. Put on one zero, their energies agreed within 0.13 meV per atom in nine of ten, but about one magnetic run in fifty ended in another state."}, "notes": ["A learned potential took the relaxation's first steps, and DFT finished it. No distortion of lower symmetry was looked for, except any that an order of spins or orbitals brings, so the crystal may be unstable against one.", "The values with spin–orbit coupling rest on a further run, with no atom moved. All the others leave it out.", "The hull is built from a list of measured and predicted phases of these elements, in the same method. Most of those were relaxed by a learned potential and then loosely by DFT, which in a few left the potential's cell as it was.", "In our tests the cohesive energies of 22 transition metals missed by 0.4 eV per atom on average, and a compound carries its elements' errors in proportion.", "A label such as Mg1 counts that element's sites, in the structure's order.", "Our list of phases has no other structure of this formula, so none was compared."], "caution": "Some of these results are doubtful; see the notes after them.", "structure": {"cell": {"a": 7.443, "b": 4.268, "c": 14.188, "beta": 99.59}, "sites": [["Mg", "1a", 0, 0, 0], ["Mg", "1a", 0.241, 0, 0.7511], ["Mg", "1a", 0.4848, 0, 0.5008], ["Mg", "1a", 0.7431, 0, 0.2444], ["Mg", "1b", -0.0039, 0.5, 0.5029], ["Mg", "1b", 0.2399, 0.5, 0.242], ["Mg", "1b", 0.5007, 0.5, 0.0021], ["Mg", "1b", 0.757, 0.5, 0.7561], ["Cu", "1a", 0.1776, 0, 0.5656], ["Cu", "1a", 0.6882, 0, 0.0588], ["Cu", "1a", 0.9371, 0, 0.8163], ["Cu", "1b", 0.1832, 0.5, 0.0563], ["Au", "1a", 0.4281, 0, 0.309], ["Au", "1b", 0.4343, 0.5, 0.8134], ["Au", "1b", 0.6806, 0.5, 0.5667], ["Au", "1b", 0.9329, 0.5, 0.3117], ["As", "1a", 0.1218, 0, 0.3861], ["As", "1a", 0.3683, 0, 0.113], ["As", "1a", 0.6413, 0, 0.8805], ["As", "1a", 0.8877, 0, 0.6359], ["As", "1b", 0.1089, 0.5, 0.8782], ["As", "1b", 0.3501, 0.5, 0.6211], ["As", "1b", 0.6188, 0.5, 0.3754], ["As", "1b", 0.8705, 0.5, 0.1164]], "relaxed_in": "r²SCAN", "before_relaxation": {"source": "a calculated one from the Open Quantum Materials Database", "space_group": "Pm", "cell": {"a": 7.509, "b": 4.314, "c": 14.327, "beta": 99.7}, "sites": [["Mg", "1a", 0, 0, 0], ["Mg", "1a", 0.243, 0, 0.7515], ["Mg", "1a", 0.4913, 0, 0.5022], ["Mg", "1a", 0.7471, 0, 0.2441], ["Mg", "1b", 0.003, 0.5, 0.5028], ["Mg", "1b", 0.2449, 0.5, 0.2429], ["Mg", "1b", 0.4991, 0.5, 0.003], ["Mg", "1b", 0.757, 0.5, 0.7564], ["Cu", "1a", 0.1833, 0, 0.5656], ["Cu", "1a", 0.6875, 0, 0.0587], ["Cu", "1a", 0.9378, 0, 0.816], ["Cu", "1b", 0.1815, 0.5, 0.0573], ["Au", "1a", 0.4333, 0, 0.3101], ["Au", "1b", 0.4347, 0.5, 0.8142], ["Au", "1b", 0.688, 0.5, 0.5667], ["Au", "1b", 0.9372, 0.5, 0.3117], ["As", "1a", 0.1266, 0, 0.3864], ["As", "1a", 0.369, 0, 0.1137], ["As", "1a", 0.6418, 0, 0.8806], ["As", "1a", 0.8928, 0, 0.6358], ["As", "1b", 0.1087, 0.5, 0.8784], ["As", "1b", 0.3555, 0.5, 0.6212], ["As", "1b", 0.6237, 0.5, 0.3757], ["As", "1b", 0.8705, 0.5, 0.1163]]}}, "values": {"formation_energy_eV_per_atom": -0.409, "energy_above_hull_meV_per_atom": 61, "cohesive_energy_eV_per_atom": 3.16, "band_gap_eV": 0.0, "states_at_fermi_level_per_eV_per_atom": 0.03, "unenhanced_sommerfeld_coefficient_mJ_per_K2_per_mol_of_atoms": 0.06, "density_g_per_cm3": 6.86, "volume_Å3_per_atom": 18.52, "magnetic_order": "none", "formation_energy_with_spin_orbit_eV_per_atom": -0.417, "band_gap_with_spin_orbit_eV": 0.0, "states_at_fermi_level_with_spin_orbit_per_eV_per_atom": 0.03, "dimensions_of_bonding": 3, "is_polar": true, "nearest_neighbours_Å": {"Cu–As": 2.5, "Mg–Cu": 2.57, "Au–As": 2.64, "Mg–Au": 2.64}, "neighbours": {"Mg1": "4 Cu (1 at 2.57 and 3 at 2.59 Å) and 6 As (1 at 2.91, 3 at 2.94 and 2 at 2.96 Å)", "Mg2, Mg5 and Mg8": "2 Cu at 2.58 to 2.60 Å, 2 Au at 2.64 to 2.68 Å and 6 As at 2.86 to 3.30 Å", "Mg3, Mg4 and Mg6": "1 Cu at 2.60 Å, 3 Au at 2.64 to 2.68 Å and 6 As at 2.91 to 3.28 Å", "Mg7": "3 Cu at 2.60 Å, 1 Au at 2.64 Å and 6 As at 2.92 to 3.14 Å", "Cu1 and Cu3": "4 As at 2.51 to 2.57 Å and 4 Mg at 2.57 to 2.60 Å [CuAs₄ tetrahedron, angles 107 to 114°]", "Cu2 and Cu4": "4 As at 2.50 to 2.62 Å and 4 Mg at 2.59 to 2.60 Å [CuAs₄ tetrahedron]", "Au1, Au2, Au3 and Au4": "4 Mg at 2.64 to 2.68 Å and 4 As at 2.64 to 2.74 Å [AuAs₄ tetrahedron, angles 103 to 114°]", "As1": "1 Cu at 2.51 Å, 3 Au (2 at 2.67 and 1 at 2.69 Å) and 6 Mg (1 at 2.91, 2 at 2.95 and 3 at 3.18 Å)", "As2 and As8": "3 Cu at 2.59 to 2.62 Å, 1 Au at 2.73 to 2.74 Å and 6 Mg at 2.92 to 3.09 Å", "As3, As4 and As6": "2 Cu at 2.50 to 2.55 Å, 2 Au at 2.70 to 2.72 Å and 6 Mg at 2.86 to 3.30 Å", "As5": "3 Cu (1 at 2.50 and 2 at 2.57 Å), 1 Au at 2.73 Å and 6 Mg at 2.89 to 3.14 Å", "As7": "4 Au (1 at 2.64, 2 at 2.65 and 1 at 2.68 Å) and 6 Mg at 3.05 to 3.12 Å"}, "lowest_mixture_of_other_formulas": [{"formula": "Mg3As2", "space_group": "Ia-3", "share_of_atoms": 0.426, "formation_energy_eV_per_atom": -0.794, "structure_is_from": "the Materials Project"}, {"formula": "Cu3Au", "space_group": "Pm-3m", "share_of_atoms": 0.222, "formation_energy_eV_per_atom": -0.041, "structure_is_from": "the Materials Project"}, {"formula": "MgAs4", "space_group": "P4_12_12", "share_of_atoms": 0.204, "formation_energy_eV_per_atom": -0.305, "structure_is_from": "the Materials Project"}, {"formula": "MgAu3", "space_group": "Cmcm", "share_of_atoms": 0.148, "formation_energy_eV_per_atom": -0.408, "structure_is_from": "the Materials Project"}], "energy_above_that_mixture_meV_per_atom": 61}, "notes_on_the_results": {"notes": ["The states at the Fermi level are averaged over about 0.1 eV. Its bands overlap so little that this average may be what gives it most of them, so they and the Sommerfeld coefficient are only rough.", "Through its 6 As, each Mg shares faces with 1 to 4 Cu and 0 to 3 Au, edges with 12 Mg, and corners with 6 Mg (Mg–As–Mg 174 to 180°), 2 to 8 Cu and 4 to 10 Au. Through its 4 As, each Cu shares faces with 4 Mg, and corners with 12 Mg, 3 to 8 Cu (Cu–As–Cu 110 to 114°) and 4 to 9 Au. Through its 4 As, each Au shares faces with 4 Mg, and corners with 12 Mg, 4 to 9 Cu and 3 to 8 Au (Au–As–Au 103 to 111°).", "The formation energy is relative to hcp Mg, fcc Cu, fcc Au and black As (not its usual form).", "No lower state came from starting with parallel spins.", "It has no gap, as the valence and conduction bands overlap, by at least 0.18 eV.", "With spin–orbit coupling it has no gap, as the valence and conduction bands overlap by at least 0.19 eV. Without it there is none, as they overlap by at least 0.18 eV. The two overlaps come from different k-points, so a change in them needn't all be the coupling's.", "Its bands, in r²SCAN, touch or overlap only slightly, and that functional can close a real gap."]}, "run_times": {"relaxation_and_ground_state": ["The learned potential PET-MAD, first guess at the structure, which DFT may not use (24 atoms): 16 s on 4 vCPUs (AMD EPYC).", "r²SCAN single point, 5 runs (24 atoms): from 13 s (64 k-points, light settings) to 43 s (216 k-points) on 16 vCPUs (AMD EPYC), summing to 2.2 min.", "r²SCAN relaxation, 2 runs (24 atoms): 27 s (40 k-points, 5 steps) and 40 s (100 k-points, 3 steps) on 16 vCPUs (AMD EPYC).", "r²SCAN single point with band energies, 3 runs (24 atoms, 120 k-points): from 42 s (bands at 22 k-points) to 87 s (bands at 176 k-points) on 16 vCPUs (AMD EPYC), summing to 2.9 min.", "r²SCAN single point with density of states (24 atoms, 40 k-points, 320-point k-mesh for the density of states): 72 s on 16 vCPUs (AMD EPYC).", "r²SCAN+SOC single point with density of states (24 atoms, 40 k-points, 320-point k-mesh for the density of states): 2.4 min on 16 vCPUs (AMD EPYC).", "r²SCAN+SOC single point with band energies (24 atoms, 40 k-points, bands at 15 k-points): 72 s on 16 vCPUs (AMD EPYC).", "Together these used 3.0 vCPU-hours."]}}